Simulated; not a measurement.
{"material": "amorphous SiO₂/largely crystalline HfO₂ with an oxide layer of 75% Ga and 25% Pr", "family": "dipole layers between amorphous silica and largely crystalline hafnia", "design": {"dopant": "Ga", "codopant": "Pr", "share": 25}, "added_cations_1e14_per_cm2": {"Ga": 5.44, "Pr": 1.81}, "method": "Learned potentials made this structure. NEP89 quenched the two films, and PET-MAD relaxed them, and then, with every mass set to 25 u, melted the middle of the stack at 5000 K, held it at 3200 K for 4.5 ps, cooled it to 1400 K in 9 ps and then to 100 K, and relaxed it. r²SCAN in our DFT code at 500 eV (PAW, Γ point, dipole correction) then relaxed it for up to 12 steps, towards 0.12 eV/Å. Atoms tagged 0 stayed where the potentials put them, and those tagged 2 moved as one body. The undoped stacks' and crystalline oxides' values were calculated beforehand in our DFT code, with the same PAW files. A threshold shift is the vacuum step of a blank, which is the same stack with a layer of HfO₂, less this stack's. The learned potential is poor for open 4f shells, so it melted La in place of Pr, and only the DFT relaxation tells the two apart. There Pr is trivalent, with its 4f electrons held in the core, so their levels are left out of the gap.", "check_against_measurements": "This method missed its check: for six elements, differences between mean shifts were 0.32 V off, where 0.25 was allowed and predicting no change gives 0.44. That supports a large change's direction, and not its size. The other quantities are unchecked. No measured shift was compared for Ga. No measured shift was compared for Pr.", "limits": "There is no silicon channel, gate metal or fixed charge, and the layer was put at the interface by hand. The potentials have no explicit long-range electrostatics. PET-MAD's energies favour large dipoles more than r²SCAN's do, so it probably exaggerates differences between layers. The slab's free faces can set its gap. The melt's height is fixed by an assumed volume for each oxide, which the added thickness mostly repeats.", "note": "This is one small glass. Its step scatters from glass to glass by 0.6 to 1.2 V, depending on the layer, so only the mean of many is a prediction. A state's shares are as our DFT code divides it among the atoms, and another division would give other shares.", "caution": "Some of these results are doubtful; see the notes after them.", "zero_of_the_shifts": "The blank only adds HfO₂ to HfO₂, which should shift nothing, yet its vacuum step lies 0.26 ± 0.05 V from that of the stack with no layer, for an unknown cause. So the zero of these shifts is unsure by about that much, and those from the blank were mostly more negative than the measured ones. This layer's mean shift is negative from the blank and positive from the stack with no layer, so the calculation doesn't show which way it moves a threshold.", "threshold_shift_of_all_cells_V": {"mean": -0.034, "standard_error": 0.068, "cells": 127, "mean_from_the_stack_with_no_layer": 0.227}, "r2SCAN": {"vacuum_step_hafnia_less_silica_eV": -2.268, "slab_gap_eV": 3.662, "highest_filled_state_shares": {"O": 0.96, "Si": 0.02, "Hf": 0.0, "Ga": 0.02, "Pr": 0.0}, "lowest_empty_state_shares": {"O": 0.39, "Si": 0.0, "Hf": 0.61, "Ga": 0.0, "Pr": 0.0}, "threshold_shift_V": 0.84, "largest_force_left_eV_per_angstrom": 0.098, "dopants": {"Ga": {"effective_coordination_number": 4.4, "oxygen_bond_angstrom": 1.905, "share_of_its_oxygens_on_Si": 0.48, "share_of_its_oxygens_on_Hf": 0.61}, "Pr": {"effective_coordination_number": 5.11, "oxygen_bond_angstrom": 2.437, "share_of_its_oxygens_on_Si": 0.58, "share_of_its_oxygens_on_Hf": 0.67}}, "Si_O_Si_bridges": 39, "oxygens_on_one_Si": 19, "O_O_bonds": 0}, "structure_from_the_learned_potentials": {"cell_angstrom": [10.5, 10.5, 29.0], "elements": "O Si Si Si O O O Si O O O Si Si O Si O Si Si Si O Si O O Si O O O Si Si O O O O O Si O O Si O O Si O O O O Si O O Si O O O O Si O Si O O O Si Si O O Si O O O O O O O O O O O O O O O Hf O O O Hf O O O Hf O O Hf O Hf O O O O Hf O O O Hf O O Hf O O Hf Hf Hf O O O Hf O Hf O O O O O Hf Hf Hf Hf O O O Hf Hf O O Hf O O O Hf Hf Hf O Hf O O O Ga O O Ga Ga O O O O O O O Ga O Pr Pr Ga O O Ga", "tags": "00111100000110111001000110100110001110100111110011010100111110001101111012212111111212121221211121122221122121122121221212122111122212221121222111111111111111111111", "positions_angstrom": [[3.377, 3.662, 5.957], [4.443, 4.417, 6.94], [7.229, 6.68, 9.084], [3.88, 0.88, 12.584], [7.297, 6.937, 13.026], [10.306, 7.049, 12.095], [4.053, 10.207, 8.405], [3.452, 9.07, 7.402], [10.32, 10.194, 5.77], [0.429, 7.787, 7.053], [9.6, 4.135, 7.268], [3.785, 7.134, 11.13], [4.803, 9.855, 9.857], [0.727, 4.237, 5.313], [4.436, 5.523, 17.129], [4.987, 3.348, 10.703], [0.869, 8.032, 11.422], [1.226, 7.245, 8.402], [0.24, 4.218, 8.387], [3.629, 4.184, 17.668], [5.361, 7.169, 6.885], [0.87, 9.965, 8.225], [9.397, 2.346, 5.279], [7.882, 9.45, 9.922], [0.777, 1.344, 10.018], [4.699, 8.564, 6.498], [7.314, 2.512, 11.846], [9.644, 3.925, 5.681], [10.428, 0.563, 8.9], [7.921, 9.378, 11.529], [9.039, 10.453, 9.45], [4.219, 6.012, 6.818], [7.773, 5.666, 7.912], [6.551, 6.678, 5.893], [0.892, 2.822, 10.708], [0.672, 9.556, 11.84], [10.315, 3.725, 9.844], [0.819, 9.331, 6.725], [2.374, 1.364, 12.384], [2.749, 7.837, 8.24], [1.814, 3.294, 6.159], [8.201, 7.949, 9.367], [2.401, 7.527, 11.845], [4.375, 8.353, 10.274], [6.01, 4.602, 12.696], [9.373, 4.646, 14.854], [6.019, 4.172, 6.548], [0.948, 5.666, 8.498], [5.836, 3.101, 12.064], [4.449, 0.225, 11.182], [9.992, 1.498, 7.647], [8.965, 9.05, 13.936], [1.41, 1.772, 5.749], [3.761, 4.129, 10.022], [2.364, 9.515, 6.274], [7.235, 5.285, 6.403], [4.922, 6.917, 12.312], [2.346, 3.496, 10.498], [0.732, 7.833, 9.815], [8.268, 10.121, 12.895], [6.362, 6.057, 12.092], [4.112, 3.984, 8.465], [5.928, 7.349, 8.413], [10.37, 1.303, 6.065], [6.825, 5.993, 10.514], [6.965, 10.492, 13.78], [1.483, 3.366, 7.757], [4.894, 2.112, 12.958], [6.395, 9.964, 9.528], [9.268, 0.896, 12.804], [3.709, 5.723, 10.354], [8.346, 4.826, 5.286], [0.811, 0.456, 14.634], [3.446, 5.271, 21.903], [10.444, 0.02, 21.9], [8.786, 1.441, 19.968], [6.944, 7.798, 21.713], [5.099, 1.31, 20.076], [9.026, 8.974, 16.884], [6.864, 8.587, 19.699], [5.976, 5.268, 17.519], [8.639, 6.422, 20.148], [6.245, 2.105, 17.617], [10.445, 3.797, 23.289], [0.239, 2.704, 12.18], [8.694, 2.504, 23.66], [3.529, 6.661, 17.943], [1.695, 1.134, 22.183], [8.995, 9.094, 19.612], [5.194, 7.756, 23.668], [3.446, 3.796, 23.286], [5.443, 3.872, 19.823], [5.197, 1.133, 22.183], [9.985, 3.083, 17.64], [1.631, 3.694, 19.358], [7.902, 3.798, 18.881], [3.444, 2.545, 21.699], [7.646, 9.858, 15.574], [4.845, 9.145, 19.157], [1.699, 4.944, 23.72], [3.445, 0.018, 21.897], [8.695, 6.389, 22.2], [1.694, 2.503, 23.654], [0.271, 0.72, 17.927], [3.34, 7.736, 19.559], [8.695, 10.2, 23.717], [10.446, 5.273, 21.907], [6.771, 5.439, 19.336], [10.444, 9.053, 23.295], [7.951, 3.034, 16.919], [2.079, 2.14, 16.063], [5.195, 2.502, 23.655], [10.438, 2.549, 21.702], [8.513, 7.017, 16.645], [5.196, 4.942, 23.718], [10.387, 7.582, 19.586], [10.436, 7.8, 21.714], [8.692, 7.757, 23.675], [3.093, 9.99, 16.811], [6.944, 2.546, 21.7], [8.968, 4.587, 13.285], [8.694, 1.136, 22.185], [0.14, 2.322, 19.507], [5.197, 6.385, 22.196], [6.946, 3.796, 23.288], [7.064, 7.876, 15.538], [1.657, 6.571, 20.089], [5.761, 10.018, 16.205], [6.843, 2.178, 19.62], [3.445, 9.052, 23.292], [6.947, 5.272, 21.905], [1.696, 10.199, 23.714], [5.048, 0.263, 17.881], [5.194, 10.198, 23.715], [1.692, 7.757, 23.667], [8.697, 4.944, 23.721], [0.146, 1.97, 15.915], [3.605, 2.983, 19.486], [6.945, 9.051, 23.294], [1.635, 1.151, 20.074], [1.695, 6.386, 22.197], [6.946, 0.018, 21.9], [3.443, 7.796, 21.712], [3.411, 1.432, 18.273], [0.711, 0.636, 12.735], [10.199, 6.606, 17.852], [1.698, 8.908, 19.122], [8.998, 10.376, 18.224], [9.075, 7.229, 13.349], [9.607, 6.404, 14.936], [5.327, 6.737, 20.113], [7.218, 7.306, 18.282], [3.789, 10.382, 13.938], [4.278, 6.082, 15.621], [7.011, 10.434, 18.78], [8.868, 2.836, 15.02], [8.898, 2.833, 12.677], [0.367, 4.124, 15.38], [1.371, 4.925, 17.335], [4.955, 8.026, 14.656], [2.626, 0.51, 15.303], [8.26, 4.901, 16.159], [8.544, 0.992, 16.657], [2.004, 0.082, 18.335]]}, "structure_after_r2SCAN": {"cell_angstrom": [10.5, 10.5, 29.0], "elements": "O Si Si Si O O O Si O O O Si Si O Si O Si Si Si O Si O O Si O O O Si Si O O O O O Si O O Si O O Si O O O O Si O O Si O O O O Si O Si O O O Si Si O O Si O O O O O O O O O O O O O O O Hf O O O Hf O O O Hf O O Hf O Hf O O O O Hf O O O Hf O O Hf O O Hf Hf Hf O O O Hf O Hf O O O O O Hf Hf Hf Hf O O O Hf Hf O O Hf O O O Hf Hf Hf O Hf O O O Ga O O Ga Ga O O O O O O O Ga O Pr Pr Ga O O Ga", "tags": "00111100000110111001000110100110001110100111110011010100111110001101111012212111111212121221211121122221122121122121221212122111122212221121222111111111111111111111", "positions_angstrom": [[3.377, 3.662, 5.957], [4.443, 4.417, 6.94], [7.248, 6.696, 9.063], [4.04, 0.822, 12.595], [7.367, 6.861, 13.067], [10.378, 6.943, 12.054], [4.053, 10.207, 8.405], [3.452, 9.07, 7.402], [10.32, 10.194, 5.77], [0.429, 7.787, 7.053], [9.6, 4.135, 7.268], [3.857, 7.107, 11.14], [4.841, 9.838, 9.833], [0.727, 4.237, 5.313], [4.807, 5.218, 17.082], [5.067, 3.303, 10.686], [0.93, 7.965, 11.416], [1.226, 7.245, 8.402], [0.24, 4.218, 8.387], [3.987, 3.886, 17.625], [5.361, 7.169, 6.885], [0.87, 9.965, 8.225], [9.397, 2.346, 5.279], [7.915, 9.437, 9.928], [0.818, 1.33, 10.001], [4.699, 8.564, 6.498], [7.437, 2.476, 11.801], [9.644, 3.925, 5.681], [10.428, 0.563, 8.9], [7.964, 9.325, 11.539], [9.054, 10.472, 9.491], [4.219, 6.012, 6.818], [7.773, 5.666, 7.912], [6.551, 6.678, 5.893], [0.95, 2.807, 10.684], [0.737, 9.485, 11.845], [10.353, 3.713, 9.855], [0.819, 9.331, 6.725], [2.525, 1.297, 12.452], [2.749, 7.837, 8.24], [1.814, 3.294, 6.159], [8.234, 7.954, 9.334], [2.46, 7.47, 11.83], [4.421, 8.342, 10.292], [6.109, 4.556, 12.658], [9.652, 4.477, 14.836], [6.019, 4.172, 6.548], [0.948, 5.666, 8.498], [5.953, 3.053, 12.024], [4.543, 0.229, 11.152], [9.992, 1.498, 7.647], [9.15, 8.905, 13.896], [1.41, 1.772, 5.749], [3.826, 4.097, 10.031], [2.364, 9.515, 6.274], [7.235, 5.285, 6.403], [5.013, 6.892, 12.318], [2.413, 3.464, 10.51], [0.746, 7.83, 9.814], [8.431, 10.012, 12.899], [6.436, 6.016, 12.07], [4.112, 3.984, 8.465], [5.928, 7.349, 8.413], [10.37, 1.303, 6.065], [6.888, 6.006, 10.505], [7.183, 10.372, 13.867], [1.483, 3.366, 7.757], [5.055, 2.059, 12.954], [6.434, 9.937, 9.512], [9.411, 0.803, 12.812], [3.811, 5.688, 10.384], [8.346, 4.826, 5.286], [1.034, 0.288, 14.614], [3.804, 4.94, 21.869], [10.802, -0.312, 21.866], [9.139, 1.105, 19.93], [7.302, 7.467, 21.679], [5.453, 0.982, 20.05], [9.391, 8.786, 16.868], [7.225, 8.278, 19.66], [6.336, 4.911, 17.518], [9.025, 6.087, 20.111], [6.554, 1.822, 17.615], [10.803, 3.466, 23.255], [0.36, 2.639, 12.176], [9.051, 2.172, 23.626], [3.895, 6.346, 17.912], [2.053, 0.802, 22.148], [9.337, 8.78, 19.587], [5.552, 7.424, 23.634], [3.804, 3.464, 23.251], [5.799, 3.56, 19.829], [5.554, 0.801, 22.149], [10.337, 2.88, 17.628], [1.996, 3.385, 19.343], [8.258, 3.474, 18.899], [3.801, 2.213, 21.665], [7.952, 9.669, 15.599], [5.191, 8.83, 19.119], [2.057, 4.612, 23.685], [3.803, -0.314, 21.863], [9.053, 6.058, 22.166], [2.052, 2.172, 23.619], [0.589, 0.472, 17.915], [3.702, 7.419, 19.522], [9.053, 9.868, 23.682], [10.804, 4.942, 21.873], [7.134, 5.124, 19.327], [10.802, 8.721, 23.261], [8.223, 2.847, 16.904], [2.34, 1.964, 16.08], [5.553, 2.17, 23.621], [10.795, 2.217, 21.668], [8.908, 6.826, 16.637], [5.553, 4.611, 23.684], [10.773, 7.295, 19.547], [10.794, 7.468, 21.68], [9.05, 7.425, 23.641], [3.347, 9.756, 16.754], [7.302, 2.215, 21.666], [9.108, 4.47, 13.307], [9.052, 0.805, 22.151], [0.487, 2.043, 19.468], [5.555, 6.053, 22.162], [7.304, 3.464, 23.254], [7.434, 7.675, 15.564], [2.02, 6.259, 20.061], [6.038, 9.717, 16.193], [7.188, 1.852, 19.587], [3.803, 8.72, 23.258], [7.305, 4.94, 21.871], [2.054, 9.867, 23.68], [5.356, -0.03, 17.864], [5.552, 9.867, 23.68], [2.05, 7.425, 23.633], [9.055, 4.613, 23.686], [0.404, 1.788, 15.873], [3.96, 2.701, 19.449], [7.303, 8.719, 23.26], [1.952, 0.828, 20.05], [2.053, 6.054, 22.163], [7.304, -0.313, 21.866], [3.801, 7.465, 21.677], [3.738, 1.137, 18.271], [0.866, 0.561, 12.716], [10.625, 6.366, 17.794], [2.053, 8.605, 19.091], [9.342, 10.133, 18.232], [9.188, 7.054, 13.351], [9.88, 6.242, 14.886], [5.674, 6.412, 20.085], [7.574, 6.988, 18.262], [4.029, 10.278, 13.911], [4.707, 5.819, 15.594], [7.356, 10.117, 18.714], [9.137, 2.679, 15.001], [9.02, 2.726, 12.663], [0.656, 3.949, 15.317], [1.719, 4.591, 17.301], [5.333, 7.822, 14.646], [2.865, 0.334, 15.283], [8.624, 4.719, 16.203], [8.866, 0.82, 16.652], [2.308, -0.208, 18.3]]}, "notes_on_the_results": {"known_limit": "Where our DFT code holds a lanthanide's 4f shell in the core, it uses pslibrary's PAW files with an added f projector. That projector was set by agreement with VASP, so a repeat in VASP isn't wholly independent. "}, "run_times": ["melt and quench of 2 cells with the learned potential PET-MAD, 64 runs (164 atoms): 2,189 to 5,315 s each on 4 vCPUs (AMD EPYC, Intel Xeon).", "r²SCAN relaxation in our DFT code, 127 runs (164 atoms): 112 to 1,288 s each on 16 vCPUs (AMD EPYC, Intel Xeon).", "HSE06 single point in our DFT code, 4 runs (164 atoms): 423 to 804 s each on 16 vCPUs (AMD EPYC, Intel Xeon).", "r²SCAN relaxation in our DFT code (164 atoms): 599 s on 16 vCPUs (AMD EPYC)."]}